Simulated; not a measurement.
{"formula": "Tb", "space_group": "P6_3/mmc", "property": "relaxed structure and ground state", "method": {"name": "BEEF-vdW", "program": "VASP 6.6.1", "in_general": "The crystal is relaxed with density functional theory in VASP, a plane-wave PAW code, using BEEF-vdW, a nonlocal van der Waals functional that was trained on molecules, solids and surfaces, with spin. DFT starts from a learned potential's guess (PET-MAD or PET-OMat) where that lies near the starting structure, and from the starting structure too where the guess goes far. A few collinear magnetic orders are tried wherever a moment survives, and the relaxation keeps the starting symmetry unless such an order lowers it. All this is at 0 K, for perfectly ordered crystals, without zero-point energy, spin–orbit coupling or a Hubbard U. VASP gives the energies, forces and stresses, and our own optimiser moves the atoms and the cell, with the stress corrected for the finite cutoff.", "caveats": ["Holding 4f in the core can leave false steps in formation energy against La and Lu, which keep it in the valence. We haven't measured them in BEEF-vdW. A frozen 4f shell overstates the lanthanides' contraction. In our r²SCAN tests against measured cells, insulators' volumes were typically 2% too large with Pr or Nd and 1 to 2% too small with Dy to Tm, against 0.5% too large with Y, La or Lu.", "Our PAW files hold the 4f electrons of Tb in the core, as those of a trivalent ion, so its 4f moments and levels are left out unless a method treats that shell by name."]}, "notes": ["Tb is calculated as trivalent, with its 4f electrons held in the core, so their moment and levels are left out.", "Holding 4f in the core can leave false steps in formation energy against La and Lu, which keep it in the valence. We haven't measured them in BEEF-vdW. A frozen 4f shell overstates the lanthanides' contraction. In our r²SCAN tests against measured cells, insulators' volumes were typically 2% too large with Pr or Nd and 1 to 2% too small with Dy to Tm, against 0.5% too large with Y, La or Lu."], "structure": {"cell": {"a": 3.627, "c": 5.674}, "sites": [["Tb", "2c", "1/3", "2/3", 0.25]], "relaxed_in": "BEEF-vdW", "starting_structure": "a measured one from the Crystallography Open Database", "before_relaxation": {"space_group": "P6_3/mmc", "cell": {"a": 3.601, "c": 5.694}, "sites": [["Tb", "2c", "1/3", "2/3", 0.25]]}}, "values": {"volume_Å3_per_atom": 32.32, "density_g_per_cm3": 8.17, "formation_energy_eV_per_atom": 0.0, "band_gap_eV": 0.0, "magnetic_order_without_4f_moments": "none"}, "measured": ["Measured at an unlisted temperature: a = 3.601 Å and c = 5.694 Å (Spedding et al., Acta Crystallographica, 1956; COD 9010992). The relaxed volume is 1.1% larger."], "notes_on_the_results": {"notes": ["Relaxed Tb: space group P6_3/mmc, 2 atoms in the primitive cell, 32.32 Å³ per atom, 8.17 g/cm³", "Neighbours: Tb has 12 Tb (6 at 3.53 and 6 at 3.63 Å) [anticuboctahedron].", "Formation energy: 0.000 eV per atom, from hcp Tb (space group P6_3/mmc).", "Magnetism: no moments. No lower state came from starting with parallel or opposed spins. Tb's 4f moment is left out, since its 4f electrons are held in the core.", "Band gap (BEEF-vdW): none, so it is a metal. The density of states at the Fermi level, averaged over about 0.1 eV, is 1.93 per eV per atom."]}, "run_times": {"this_calculation": ["VASP, BEEF-vdW single point, 7 runs (light settings): from 11 s (2 atoms, 756 k-points) to 76 s (4 atoms, 378 k-points, spin-polarised) on 16 vCPUs, summing to 4.0 min.", "The learned potential PET-OMat, finite-difference Hessian to precondition DFT's relaxation, 2 runs (2 atoms): 13 to 16 s each on 4 vCPUs (Intel Xeon).", "VASP, BEEF-vdW relaxation, 2 runs (2 atoms, 4 steps): 32 s (847 k-points) and 83 s (2,250 k-points) on 16 vCPUs (Intel Xeon).", "VASP, BEEF-vdW single point with band energies (2 atoms, 847 k-points, bands at 174 k-points): 24 s on 16 vCPUs (Intel Xeon).", "Together these used 1.7 vCPU-hours."]}}